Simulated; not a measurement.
{"formula": "SrBi2O4", "space_group": "I4_1", "property": "Bader charges", "method": {"name": "r²SCAN, with Bader's analysis of the density", "program": "our DFT code", "known_error": "In our tests on over 100 crystals, our DFT code's and VASP's mean charges of an element differed by 0.01 e in the median, and by about 0.3 e at most, in perchlorates, where our DFT code's match a calculation with all the electrons."}, "notes": ["A Bader charge is not an oxidation state: in a salt it's usually smaller, and in an alloy it also counts how the atoms share the space.", "Our own script averages the atoms' charges, and gives any maximum of the density on a bond between two like atoms of a non-metal or metalloid to those atoms.", "The values leave out spin–orbit coupling.", "The remaining notes are on the crystal's structure and ground state.", "With spin–orbit coupling a gap in r²SCAN is usually too narrow, so it needn't be nearer the real one than the gap without."], "caution": "The crystal's structure or ground state is in some doubt; see the notes after the results.", "structure": {"cell": {"a": 6.901, "c": 11.013}, "sites": [["Sr", "4a", 0, 0, 0], ["Bi", "8b", 0.0454, 0.2527, 0.621], ["O", "8b", -0.0065, 0.295, 0.862], ["O", "8b", 0.142, 0.3278, 0.4376]], "relaxed_in": "r²SCAN", "starting_structure": "a calculated one from the Alexandria database"}, "values": {"mean_charges_e": {"Sr": 1.66, "Bi": 1.77, "O": -1.3}, "mean_basin_volumes_Å3": {"Sr": 20.3, "Bi": 21.2, "O": 17.1}}, "ground_state": {"method": "r²SCAN", "program": "our DFT code", "energy_above_hull_meV_per_atom": 113, "magnetic_order": "none"}, "notes_on_the_results": {"notes": ["The remaining notes are on the crystal's structure and ground state.", "The crystal's relaxation moved far from the starting structure.", "The crystal lies 113 meV per atom above another structure of this formula, one from the Materials Project in space group C2/m.", "Without spin–orbit coupling, a wide gap in r²SCAN of an oxide of Bi is typically within about 10% of the measured edge of absorption."]}, "run_times": {"this_property": ["Our DFT code, r²SCAN single point with Bader charges (14 atoms, 144 k-points): 27 s on 4 vCPUs (AMD EPYC)."]}}